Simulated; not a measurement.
{"formula": "Y2Pt2O7", "space_group": "Fd-3m", "property": "Seebeck coefficient against doping and temperature", "of": {"carriers": "holes"}, "method": {"name": "Boltzmann equation at a constant relaxation time, on r²SCAN's bands with spin–orbit coupling", "program": "The DFT code and BoltzTraP2 26.3.1", "known_error": "In our only tests with gaps over 1 eV in r²SCAN, on three oxides and TiCoSb, whose gaps reach 2.2 eV, it fell short of all 14 measured coefficients, typically by a third."}, "notes": ["BoltzTraP2 interpolated the bands from 34 k-points that symmetry leaves distinct, and misses further points near the edges by about 1 meV.", "Each mass is that of one parabolic band with as many holes and the same conductivity or Seebeck coefficient.", "While one sign of carrier conducts, the coefficient depends on how the relaxation time changes with energy, and not on its length. The second set of values has scattering in proportion to the density of states, which in doped crystals missed measurements by more, nearly always falling short, and sometimes had the wrong sign.", "Doping only moves the Fermi level in the static crystal's bands, which is crude at 10²¹ per cm³. Phonon drag and polarons are left out, and whether the crystal can be so doped or so heated isn't calculated.", "The remaining notes are on the crystal's structure and ground state.", "In our tests on compounds of Rh, Ir, Pd, Pt or Au with oxygen or a halogen, the gap in r²SCAN was typically 30 to 50% narrower than HSE06's, which may itself be too wide."], "caution": "Some of these results are doubtful; see the notes after them.", "values": {"net_doping_per_cm3": [1e+18, 1e+19, 1e+20, 1e+21], "seebeck_coefficient_microvolt_per_K": {"300 K": [773, 575, 377, 187], "600 K": [836, 637, 439, 241], "900 K": [856, 660, 462, 262]}, "seebeck_coefficient_with_scattering_by_density_of_states_microvolt_per_K": {"300 K": [748, 550, 355, 188], "600 K": [864, 666, 468, 275], "900 K": [868, 687, 489, 290]}, "conductivity_over_relaxation_time_1e18_per_ohm_m_s": {"300 K": [0.0041, 0.041, 0.4, 3.6], "600 K": [0.0031, 0.031, 0.31, 3.0], "900 K": [0.0028, 0.028, 0.28, 2.8]}, "undoped_seebeck_coefficient_microvolt_per_K": {"900 K": -784}, "undoped_seebeck_coefficient_with_scattering_by_density_of_states_microvolt_per_K": {"900 K": -954}, "undoped_conductivity_over_relaxation_time_1e18_per_ohm_m_s": {"900 K": 0.00034}, "undoped_carriers_of_each_sign_per_cm3": {"900 K": 1.5e+16}, "fermi_level_below_the_valence_band_top_eV": {"300 K": [-0.18, -0.12, -0.06, 0.01], "600 K": [-0.41, -0.29, -0.17, -0.04], "900 K": [-0.64, -0.46, -0.28, -0.09]}, "conductivity_mass_in_electron_masses": {"300 K": [6.9, 6.9, 7.0, 7.9], "600 K": [9.0, 9.0, 9.1, 9.4], "900 K": [9.9, 9.9, 9.9, 10]}, "seebeck_mass_in_electron_masses": {"300 K": [8.7, 8.7, 8.7, 8.6], "600 K": [7.1, 7.1, 7.1, 6.8], "900 K": [5.6, 5.6, 5.6, 5.4]}, "highest_power_factor_over_relaxation_time_1e10_W_per_m_K2_s": {"300 K": 12, "600 K": 17, "900 K": 19}, "doping_at_that_power_factor_per_cm3": {"300 K": 1e+21, "600 K": 1e+21, "900 K": 1e+21}, "seebeck_coefficient_at_that_power_factor_microvolt_per_K": {"300 K": 187, "600 K": 241, "900 K": 262}, "gap_of_these_bands_eV": 1.75}, "structure": {"origin_choice": 2, "cell": {"a": 10.185}, "sites": [["Y", "16c", 0, 0, 0], ["Pt", "16d", 0.5, 0.5, 0.5], ["O", "8a", 0.125, 0.125, 0.125], ["O", "48f", 0.4102, 0.125, 0.125]], "relaxed_in": "r²SCAN", "starting_structure": "a calculated one from the Materials Project"}, "ground_state": {"method": "r²SCAN", "program": "dft", "energy_above_hull_meV_per_atom": 0, "magnetic_order": "none"}, "notes_on_the_results": {"notes": ["The holes are so heavy that they may hop rather than move in bands, which the calculation assumes.", "The bands have a gap of 1.75 eV, against a gap of 1.82 eV without spin–orbit coupling.", "Within 0.3 eV of their top, the valence bands have maxima at X (3 valleys, shared by 2 bands). Valleys with a barrier of under 15 meV between them count as one.", "At 900 K and light doping, the undoped crystal's own electrons and holes shrink the second set's values, which then hang on the gap.", "The undoped values hang on the gap, and the coefficient above all on the assumption that electrons and holes have the same relaxation time. At 900 K they hold only for a perfect crystal, since a real one's defects can outnumber so few carriers. At 900 K the coefficient can be tens of μV/K off, since the sums count no state over 18 kT from the Fermi level. At 300 and 600 K the gap is too wide for the sums to give them.", "The highest power factor is sought among the dopings of 10¹⁷ to 10²¹ per cm³ that give the coefficient the carriers' own sign, and leave the Fermi level within 0.5 eV of the gap. At 300, 600 and 900 K it is still rising at one of those limits."]}, "run_times": {"this_property": ["r²SCAN+SOC single point with band energies, 3 runs (22 atoms, 4×4×4 k-mesh): from 6 s (bands at 5 k-points) to 51 s (bands at 59 k-points) on 16 vCPUs, summing to 82 s.", "BoltzTraP2, band interpolation and Boltzmann transport (22 atoms, 13 bands, 34 irreducible k-points): 5 s on 4 vCPUs (Intel Xeon).", "BoltzTraP2, band interpolation and search for valleys (22 atoms, 13 bands, 34 irreducible k-points): 2 s on 4 vCPUs (Intel Xeon).", "Together these used 22 vCPU-minutes."]}}